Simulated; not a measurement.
{"formula": "Pb2CoNpO8", "space_group": "Cmmm", "property": "magnetic ground state among collinear orders", "method": {"name": "r²SCAN", "program": "dft", "known_error": "On compounds of Ce, Yb and the actinides in our tests, it told rightly whether a magnet has a net moment or is an antiferromagnet in 29 of 41, and gave moments to 30 of 43 that have no magnetic order."}, "notes": ["The moments are spins alone, and a site's is that within a sphere whose radius is about 0.4 of its atom's shortest bond.", "A label such as O3 counts that element's sites, in the structure's order.", "The values with spin–orbit coupling rest on a further run, with no atom moved and the spins started along c. All the others leave it out. A small change in an actinide's spin doesn't show that the coupling matters little.", "A partly filled 5f shell has several states in r²SCAN, and a calculation can end in one that is up to 0.1 eV per atom above the lowest, with another gap and another ranking of the magnetic orders.", "The moments on neptunium are the spins alone, without the orbital moment, which opposes the spin and is usually as large or larger. The real moments on neptunium, and their order, may be quite different, or they may vanish.", "r²SCAN puts the filled 5f levels of neptunium too high and the empty ones too low, so the real gap may be much wider than r²SCAN's, as it was by 1.5 to 2 eV in our tests of three dioxides."], "caution": "Some of these results are doubtful; see the notes after them.", "structure": {"cell": {"a": 6.995, "b": 7.077, "c": 6.498}, "sites": [["Pb", "4k", 0, 0, 0.2402], ["Co", "2b", 0.5, 0, 0], ["Np", "2c", 0.5, 0, 0.5], ["O", "4g", 0.2115, 0, 0], ["O", "4h", 0.194, 0, 0.5], ["O", "8n", 0, 0.3148, 0.2608]], "relaxed_in": "r²SCAN", "starting_structure": "a calculated one from the Alexandria database"}, "values": {"magnetic_order": "antiferromagnetic", "kind_of_order_is_decided_in_this_method": true, "net_moment_μB_per_formula_unit": 0.0, "site_moments_μB": {"Co": [2.52, -2.52], "Np": [1.0, -1.0], "O3": [0.08, -0.08]}, "with_spin_orbit": {"sizes_of_spin_moments_μB": {"Co": 2.51, "Np": 0.93}}, "without_it_on_the_same_k_points": {"sizes_of_spin_moments_μB": {"Co": 2.52, "Np": 1.0}}, "list_of_orders": [{"order": "the ground state's order (spins opposed in all of the Co–Np pairs at 3.25 Å, half of the Co–Co pairs at 4.97 Å and half of the Np–Np pairs at 4.97 Å)", "energy_meV_per_magnetic_atom": -12.0}, {"order": "spins opposed in half of the Co–Np pairs at 3.25 Å, half of the Co–Co pairs at 4.97 Å and half of the Np–Np pairs at 4.97 Å", "energy_meV_per_magnetic_atom": -10.4}, {"order": "spins opposed in half of the Co–Np pairs at 3.25 Å, half of the Co–Co pairs at 4.97 Å and none of the Np–Np pairs at 4.97 Å", "energy_meV_per_magnetic_atom": -10.0}, {"order": "Co opposed to Np (spins opposed in all of the Co–Np pairs at 3.25 Å, none of the Co–Co pairs at 4.97 Å and none of the Np–Np pairs at 4.97 Å)", "energy_meV_per_magnetic_atom": -0.7}, {"order": "parallel spins", "energy_meV_per_magnetic_atom": 0}]}, "ground_state": {"method": "r²SCAN", "program": "dft", "energy_above_hull_meV_per_atom": 117}, "notes_on_the_results": {"notes": ["By their coarse meshes of k-points, the list's energies can be several meV off.", "Spins are opposed in all of the Co–Np pairs at 3.25 Å. The spins form alternating (112) layers, 2.7 Å apart.", "This is the lowest state found from 13 collinear starts. The list's distances and energies, per Co or Np atom, are from rougher runs with fewer k-points, on the structure relaxed from parallel spins. With the two compared states relaxed and with the full k-points, this state lies 12.4 meV per Co or Np atom below parallel spins. The list leaves out further states, from −8.6 up."]}}